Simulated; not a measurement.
{"formula": "PdHg", "space_group": "P2_13", "property": "electric field gradients and quadrupole couplings", "method": {"name": "r²SCAN", "program": "our DFT code", "known_error": "These runs use's own PAW data, which differ from the ground state's."}, "notes": ["The gradients are for atoms at rest. Vzz is the tensor's principal value of largest size. A coupling is the size of eQVzz/h, for the isotope's tabulated quadrupole moment Q (Stone, IAEA, INDC(NDS)-0833, 2021).", "Spin–orbit coupling is left out, which can move the gradients at and beside Hg. In our tests it moved some heavy elements' by next to nothing, and Bi's in Bi₂Se₃ by over half.", "We haven't compared a gradient at Hg with measurement, so the known error doesn't cover it.", "The remaining notes are on the crystal's structure and ground state.", "A real form can lie above another if it is made at high pressure or temperature. DFT can also misrank two forms, as r²SCAN puts rutile above anatase, and hcp Co above bcc."], "caution": "Some of these results are doubtful; see the notes after them.", "values": {"sites": {"Pd": {"Vzz_1e21_V_per_m2": 1.26, "asymmetry": 0.0, "isotope": "105Pd", "quadrupole_coupling_size_MHz": 20.1, "highest_NQR_line_MHz": 6.04}, "Hg": {"Vzz_1e21_V_per_m2": -15.5, "asymmetry": 0.0, "Vzz_axis": "along ⟨111⟩ (towards a neighbouring Pd)", "isotope": "201Hg", "quadrupole_coupling_size_MHz": 145, "highest_NQR_line_MHz": 72.4}}}, "structure": {"cell": {"a": 5.252}, "sites": [["Pd", "4a", 0.3474, 0.3474, 0.3474], ["Hg", "4a", 0.6566, 0.6566, 0.6566]], "relaxed_in": "r²SCAN", "starting_structure": "a calculated one from the Materials Project"}, "ground_state": {"method": "r²SCAN", "program": "our DFT code", "energy_above_hull_meV_per_atom": 74, "magnetic_order": "none"}, "notes_on_the_results": {"notes": ["Among the atoms of Hg, Vzz lies along 4 different directions.", "The gradient at Pd is what is left of large parts that cancel. In our repeats of gradients over 0.3 × 10²¹ V/m² that passed our other checks, our DFT code's and VASP's sizes differed by over a quarter at 3 of 36 sites of Pd.", "At Pd, a coarser mesh of k-points may change the gradient by up to a quarter, or by 0.04 × 10²¹ V/m² where it is small.", "The remaining notes are on the crystal's structure and ground state.", "The crystal lies 74 meV per atom above another structure of this formula, a measured one (COD 9004221) in space group P4/mmm."]}, "run_times": {"this_property": ["Our DFT code, r²SCAN single point with electric field gradients (8 atoms, 2,662 k-points): 48 s on 4 vCPUs (Intel Xeon).", "Our DFT code, r²SCAN single point with electric field gradients on a coarser k-mesh as a check (8 atoms, 1,372 k-points): 51 s on 4 vCPUs (Intel Xeon).", "Together these used 6.6 vCPU-minutes."]}}